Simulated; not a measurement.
{"formula": "Ca2Rh3Al", "space_group": "R-3m", "property": "plasma frequency and Fermi velocity", "method": {"name": "r²SCAN", "program": "The DFT code and BoltzTraP2 26.3.1", "known_error": "In our tests on 28 metals, its plasma frequencies missed the measured ones by 13% in the median and were mostly too high, most of all in the magnets Fe and FeSn, at 1.7 and 2.6 times the measured."}, "notes": ["BoltzTraP2 interpolated the bands from 231 irreducible k-points. The sums over the Fermi surface are at 300 K, without spin–orbit coupling. The plasma frequency is Drude's, unscreened. All electrons are taken to have one mean free path λ, which isn't calculated. Correlations that make electrons heavier are left out."], "structure": {"cell": {"a": 5.555, "c": 11.951}, "sites": [["Ca", "6c", 0, 0, 0.3727], ["Rh", "9d", 0.5, 0, 0.5], ["Al", "3a", 0, 0, 0]], "relaxed_in": "r²SCAN", "starting_structure": "a calculated one from the Alexandria database"}, "values": {"plasma_frequency_eV": 3.87, "rms_fermi_velocity_1e5_m_per_s": 4.97, "resistivity_times_mean_free_path_1e-16_ohm_m2": 17.1, "lowest_plasma_frequency_eV": 3.72, "highest_plasma_frequency_eV": 4.17, "resistivity_times_mean_free_path_along_best_axis_1e-16_ohm_m2": 16.3, "resistivity_times_mean_free_path_along_worst_axis_1e-16_ohm_m2": 17.5}, "ground_state": {"method": "r²SCAN", "program": "dft", "energy_above_hull_meV_per_atom": 3, "magnetic_order": "none"}, "notes_on_the_results": {"notes": ["The plasma frequency is 3.72 eV in the ab plane and 4.17 along c, with a root mean square of 3.87. On their own k-mesh, these sums have 0.41 states per eV and atom at the Fermi level.", "The resistivity times λ is 17.5 × 10⁻¹⁶ Ω m² in the ab plane and 16.3 along c, with a harmonic mean of 17.1."]}, "run_times": {"this_property": ["r²SCAN single point with band energies, 2 runs (6 atoms, 484 k-points): 11 s (bands at 85 k-points) and 16 s (bands at 231 k-points) on 4 vCPUs (AMD EPYC).", "BoltzTraP2, band interpolation and Boltzmann transport, 2 runs (6 atoms, 6 bands): 5 s (85 irreducible k-points) and 7 s (231 irreducible k-points) on 4 vCPUs (Intel Xeon).", "r²SCAN single point with band energies (6 atoms, 484 k-points, bands at 320 k-points): 8 s on 16 vCPUs (AMD EPYC).", "Together these used 4.7 vCPU-minutes."]}}